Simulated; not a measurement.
{"formula": "Ba3CoRu2O9", "space_group": "Cmcm", "property": "Bader charges", "method": {"name": "r²SCAN+U (U = 2.3 eV on Co), with Bader's analysis of the density", "program": "our DFT code", "known_error": "In our tests on over 100 crystals, our DFT code's and VASP's mean charges of an element differed by 0.01 e in the median, and by about 0.3 e at most, in perchlorates, where our DFT code's match a calculation with all the electrons."}, "notes": ["A Bader charge is not an oxidation state: in a salt it's usually smaller, and in an alloy it also counts how the atoms share the space.", "Our own script averages the atoms' charges, and gives any maximum of the density on a bond between two like atoms of a non-metal or metalloid to those atoms.", "The remaining notes are on the crystal's structure and ground state.", "The crystal's structure is within 0.1 Å of space group P6_3/mmc.", "r²SCAN+U can choose the wrong magnetic order, or give one to a crystal that really has none.", "With a U, an order of the d orbitals can distort a crystal far more than it really does."], "caution": "The crystal's structure or ground state is in some doubt; see the notes after the results.", "structure": {"cell": {"a": 5.778, "b": 9.979, "c": 14.2}, "sites": [["Ba", "4c", 0, 0.0026, 0.25], ["Ba", "8f", 0, 0.3352, 0.0892], ["Co", "4a", 0, 0, 0], ["Ru", "8f", 0, 0.331, 0.6543], ["O", "4c", 0, 0.5184, 0.25], ["O", "8f", 0, 0.1671, 0.5855], ["O", "8g", 0.2266, 0.7435, 0.25], ["O", "16h", 0.2409, 0.4113, 0.5824]], "relaxed_in": "r²SCAN+U (U = 2.3 eV on Co)", "starting_structure": "a calculated one from the Materials Project"}, "values": {"mean_charges_e": {"Ba": 1.62, "Co": 1.48, "Ru": 2.01, "O": -1.15}, "mean_basin_volumes_Å3": {"Ba": 21.8, "Co": 8.7, "Ru": 9.7, "O": 12.3}}, "ground_state": {"method": "r²SCAN+U", "program": "our DFT code", "energy_above_hull_meV_per_atom": 0, "magnetic_order": "antiferromagnetic"}, "notes_on_the_results": {"notes": ["The remaining notes are on the crystal's structure and ground state.", "The crystal's relaxation began in space group P6_3/mmc with 30 atoms in the primitive cell, and didn't keep that symmetry.", "The crystal has moments on Ru, which has no U, and in our tests on such compounds the gap in r²SCAN+U was typically a third of HSE06's.", "The ground state leaves out spin–orbit coupling, which is strong on Ru, and can change or remove the moments, and with them the order and any gap."]}, "run_times": {"this_property": ["Our DFT code, r²SCAN+U single point with Bader charges (60 atoms, 72 k-points, spin-polarised): 5.3 min on 16 vCPUs (AMD EPYC)."]}}